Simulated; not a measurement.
{"material": "amorphous Zr₆₃La₃₇ oxide", "family": "amorphous high-κ oxides", "design": {"base": "La", "second": "Zr", "second_percent": 63, "third": null, "third_percent": 0, "fourth": null, "fourth_percent": 0, "nitrogen": 0}, "nominal_atomic_percent": {"La": 13.14, "O": 64.48, "Zr": 22.38}, "method": "One cell of this glass, which learned potentials quenched from the melt and DFT then relaxed. One cell's values scatter about the glass's. Springs kept the hot anions from pairing. So fast a quench leaves more disorder than a real glass has, and the composition may really crystallise or unmix. VASP then calculated the cells in r²SCAN+rVV10 at one k-point, without spin. A cell counts as relaxed if no force is over 0.15 eV/Å. A learned potential proposes how the ions follow a strain or a field, and directions in which it slides are pinned. That can leave one cell's modulus a fifth too high. The moduli are Voigt's averages, an upper bound. Neighbours are counted within 1.32 times the cation's usual distance to its three nearest anions, and their means are over the cations. The mean bond length averages each kind of bond's median. The formation energy is from the elements' crystals and molecules, whose runs had their own cutoff and k-meshes, with no correction. The electrons' responses are plain r²SCAN's. The spectrum is of independent electrons on a finer mesh, with the empty bands raised by HSE06's shift. Tauc's line is fitted where α is 30,000 to 200,000 per cm, and no gap is given where it ends well below the cells' lowest transitions. The index is at 633 nm, from ε∞ in a finite field, with that spectrum's dispersion.", "check_against_measurements": {"summary": "Against measurements on dense films and bulk glasses of oxides and oxynitrides, this method's mean error, and its root-mean-square error in a change, were: density 1% low and 5% (45 cases); Young's modulus 18% low and 21% (29 cases); index 1% high and 3% (34 cases); dielectric constant κ 3% low and 37% (76 cases); Tauc gap 13% low and 23% (31 cases, and 1 with no value). Over amorphous materials of all sorts, they were 1% high and 2% for 50 bond lengths, and 1% high and 13% for 53 coordination numbers. No formation energy or thermal conductivity was compared.", "properties": {"density": {"bar": "met", "least_change_taken_as_resolved": "12%"}, "Young's modulus": {"bar": "missed, with an error in a change of 21% (23% among films), against a bar of 11% and 64% for predicting no change", "least_change_taken_as_resolved": "26%"}, "refractive index": {"bar": "missed, with an error in a change of 4.1% among films, against a bar of 3.5% and 19% for predicting no change", "least_change_taken_as_resolved": "7%"}, "dielectric constant κ": {"bar": "missed, with an error in a change of 37% (45% among films), against a bar of 15% and 90% for predicting no change", "least_change_taken_as_resolved": "57%"}, "Tauc gap": {"bar": "missed, with an error in a change of 23%, against a bar of 9% and 39% for predicting no change", "least_change_taken_as_resolved": "26%"}, "mean bond length": {"bar": "missed, with an error in a change of 2.7% among films, against a bar of 2% and 22% for predicting no change", "least_change_taken_as_resolved": "4%"}, "mean coordination number": {"bar": "missed, with an error in a change of 13% (15% among films), against a bar of 10% and 69% for predicting no change", "least_change_taken_as_resolved": "17%"}}}, "known_limit": "In the comparison with measurements, five of nine films with much La or Zr had a calculated κ of 1.6 to 1.8 times the measured one, though two of LaLuO₃ had a third too little. So a rise in κ that comes from adding either may not be real.", "atoms_in_the_cell": {"La": 14, "O": 67, "Zr": 23}, "density_g_per_cm3": 5.876, "youngs_modulus_gpa": 119.657, "mean_coordination": 6.676, "mean_bond_length_angstrom": 2.287, "formation_energy_ev_per_atom": -3.725, "bulk_modulus_gpa": 109.952, "shear_modulus_gpa": 45.372, "failures": [], "structure_from_the_learned_potential": {"cubic_cell_side_angstrom": 11.305, "positions_angstrom": {"La": [[5.741, 10.479, 9.954], [0.732, 3.713, 7.68], [0.228, 8.201, 2.076], [3.62, 7.509, 4.235], [5.973, 5.327, 5.687], [6.96, 2.938, 9.89], [9.048, 8.229, 4.846], [3.244, 2.962, 4.499], [6.892, 2.374, 2.683], [9.379, 0.313, 0.687], [0.577, 5.847, 4.851], [10.211, 3.991, 11.131], [1.88, 10.365, 10.233], [6.632, 9.7, 2.557]], "O": [[8.276, 4.923, 9.295], [5.468, 3.45, 1.117], [3.732, 0.437, 10.136], [3.004, 3.804, 8.112], [10.537, 2.738, 9.14], [4.622, 10.142, 7.564], [0.021, 8.403, 8.874], [5.037, 7.296, 2.188], [4.747, 1.012, 2.602], [8.076, 5.635, 0.99], [4.698, 9.932, 1.13], [3.762, 5.921, 0.412], [6.752, 8.852, 4.66], [1.616, 1.088, 8.495], [4.794, 6.099, 8.317], [10.53, 10.323, 7.373], [6.027, 8.393, 8.574], [10.499, 6.921, 0.192], [8.743, 7.491, 9.339], [6.454, 3.699, 7.341], [10.802, 1.639, 3.556], [1.284, 10.568, 5.801], [11.005, 5.49, 8.844], [5.731, 4.937, 10.295], [8.352, 9.639, 10.793], [8.239, 9.34, 7.131], [1.973, 0.772, 3.708], [11.211, 1.753, 0.393], [0.335, 3.943, 1.843], [2.784, 3.085, 2.037], [7.924, 6.22, 4.72], [3.917, 8.849, 10.119], [3.977, 10.139, 4.602], [9.416, 10.693, 4.743], [10.006, 4.474, 6.359], [2.293, 9.438, 7.843], [1.482, 4.967, 10.793], [0.877, 3.531, 5.246], [3.737, 3.046, 10.385], [1.785, 6.345, 2.746], [10.554, 1.482, 6.578], [4.777, 7.767, 6.26], [6.471, 4.976, 2.962], [5.566, 2.912, 4.797], [6.486, 7.317, 11.139], [2.479, 6.695, 9.015], [8.496, 2.551, 0.344], [2.658, 8.932, 2.415], [10.27, 6.48, 3.365], [0.008, 10.634, 2.176], [1.916, 7.42, 5.968], [3.802, 1.464, 6.487], [0.054, 8.847, 4.408], [1.687, 8.142, 0.098], [5.581, 1.461, 8.494], [8.921, 3.6, 3.524], [2.449, 0.588, 1.083], [10.435, 7.252, 6.549], [3.653, 5.189, 4.741], [8.597, 8.357, 2.09], [6.045, 1.069, 11.302], [6.68, 11.254, 6.267], [7.438, 6.484, 7.23], [8.724, 0.339, 8.625], [10.822, 10.739, 10.057], [7.808, 0.265, 2.37], [8.161, 1.976, 5.712]], "Zr": [[3.577, 1.868, 8.672], [8.507, 7.592, 0.224], [6.259, 9.228, 6.577], [0.628, 8.784, 6.768], [0.039, 10.964, 4.176], [2.074, 4.882, 1.419], [6.683, 6.454, 9.156], [3.193, 10.828, 6.289], [9.299, 5.849, 7.71], [4.275, 1.757, 0.623], [9.406, 9.417, 8.954], [8.744, 0.086, 6.486], [8.517, 5.456, 3.032], [3.751, 8.13, 0.784], [3.891, 8.019, 8.149], [3.657, 5.05, 9.687], [0.933, 1.89, 2.024], [10.819, 0.866, 8.583], [3.303, 10.89, 2.695], [6.135, 1.978, 6.467], [5.847, 5.547, 1.128], [10.006, 2.797, 5.078], [0.681, 6.875, 10.012]]}}, "structure_relaxed_by_dft": {"cubic_cell_side_angstrom": 11.307, "positions_angstrom": {"La": [[5.751, 10.487, 9.937], [0.727, 3.685, 7.691], [0.223, 8.184, 2.083], [3.631, 7.507, 4.222], [5.964, 5.32, 5.709], [6.939, 2.946, 9.901], [9.056, 8.228, 4.839], [3.248, 2.964, 4.491], [6.894, 2.376, 2.668], [9.357, 0.31, 0.681], [0.581, 5.866, 4.895], [10.198, 3.993, 11.125], [1.873, 10.368, 10.268], [6.645, 9.701, 2.543]], "O": [[8.268, 4.934, 9.304], [5.476, 3.447, 1.102], [3.723, 0.443, 10.135], [3.006, 3.811, 8.105], [10.491, 2.739, 9.141], [4.621, 10.122, 7.553], [0.016, 8.393, 8.869], [5.037, 7.292, 2.189], [4.75, 1.025, 2.603], [8.086, 5.634, 0.996], [4.702, 9.93, 1.133], [3.754, 5.915, 0.422], [6.762, 8.868, 4.643], [1.597, 1.151, 8.504], [4.793, 6.11, 8.31], [10.533, 10.335, 7.384], [6.036, 8.4, 8.569], [10.502, 6.905, 0.199], [8.737, 7.49, 9.351], [6.45, 3.7, 7.36], [10.811, 1.633, 3.548], [1.283, 10.579, 5.798], [11.001, 5.478, 8.845], [5.719, 4.953, 10.296], [8.325, 9.649, 10.785], [8.254, 9.329, 7.121], [1.975, 0.771, 3.695], [11.219, 1.733, 0.37], [0.325, 3.938, 1.841], [2.783, 3.085, 2.014], [7.909, 6.227, 4.723], [3.919, 8.843, 10.117], [3.984, 10.137, 4.592], [9.441, 10.694, 4.761], [10.013, 4.486, 6.346], [2.285, 9.473, 7.861], [1.489, 4.961, 10.779], [0.88, 3.526, 5.249], [3.768, 3.049, 10.375], [1.783, 6.346, 2.762], [10.549, 1.497, 6.603], [4.792, 7.755, 6.246], [6.474, 4.969, 2.959], [5.565, 2.918, 4.809], [6.484, 7.321, 11.154], [2.473, 6.709, 9.013], [8.486, 2.549, 0.355], [2.667, 8.935, 2.402], [10.269, 6.467, 3.386], [0.001, 10.617, 2.158], [1.935, 7.453, 5.992], [3.803, 1.459, 6.487], [0.07, 8.842, 4.407], [1.688, 8.137, 0.094], [5.588, 1.448, 8.497], [8.918, 3.595, 3.542], [2.454, 0.579, 1.081], [10.443, 7.252, 6.553], [3.638, 5.188, 4.745], [8.636, 8.389, 2.072], [6.055, 1.059, 0.007], [6.683, 11.247, 6.272], [7.441, 6.494, 7.231], [8.712, 0.332, 8.634], [10.821, 10.723, 10.062], [7.811, 0.269, 2.371], [8.162, 1.976, 5.725]], "Zr": [[3.575, 1.873, 8.67], [8.512, 7.588, 0.219], [6.269, 9.222, 6.568], [0.628, 8.802, 6.78], [0.054, 10.954, 4.16], [2.058, 4.884, 1.42], [6.678, 6.462, 9.157], [3.195, 10.829, 6.285], [9.298, 5.84, 7.706], [4.276, 1.755, 0.616], [9.401, 9.414, 8.951], [8.75, 0.089, 6.496], [8.522, 5.447, 3.044], [3.752, 8.125, 0.773], [3.888, 8.03, 8.139], [3.647, 5.058, 9.678], [0.93, 1.888, 2.01], [10.809, 0.869, 8.611], [3.32, 10.886, 2.697], [6.15, 1.971, 6.47], [5.846, 5.547, 1.133], [10.029, 2.794, 5.077], [0.681, 6.867, 10.008]]}}, "run_times": ["melt and quench on the learned potential PET-MAD-S 1.6 (with VASP's single points, to correct its pressure), 4 runs (96 to 104 atoms): 6,472 to 9,981 s each on 4 vCPUs (AMD EPYC).", "r²SCAN+rVV10 relaxation in VASP, 6 runs (96 to 104 atoms): 359 to 1,430 s each on 16 vCPUs (AMD EPYC, Intel Xeon).", "r²SCAN response to a field in VASP, 4 runs (96 to 104 atoms): 2,506 to 5,222 s each on 16 vCPUs (AMD EPYC).", "r²SCAN+rVV10 force constants in VASP, 4 runs (96 to 104 atoms): 618 to 1,223 s each on 16 vCPUs (AMD EPYC, Intel Xeon).", "r²SCAN+rVV10 elastic constants in VASP, 6 runs (96 to 104 atoms): 937 to 2,438 s each on 16 vCPUs (AMD EPYC, Intel Xeon).", "HSE06 levels in VASP, 4 runs (96 to 104 atoms): 256 to 657 s each on 16 vCPUs (AMD EPYC, Intel Xeon).", "r²SCAN optical spectrum in VASP, 4 runs (96 to 104 atoms): 748 to 2,890 s each on 16 vCPUs (AMD EPYC, Intel Xeon).", "r²SCAN response to a field in VASP (again, by damped steps, as the Born charges had missed their sum rule) (101 atoms): 6,075 s on 16 vCPUs (AMD EPYC).", "melt and quench on the learned potential PET-MAD-S 1.6, 2 runs (104 atoms): 6,436 to 8,698 s each on 4 vCPUs (AMD EPYC)."]}